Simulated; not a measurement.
{"formula": "SrTiO3", "space_group": "I4/mcm", "property": "point defect", "of": {"defect": "La on Sr's site"}, "method": {"name": "r²SCAN supercell at one k-point, searched from several starting structures in PBEsol, corrected for its size, and set against HSE06's band edges", "program": "VASP 6.6.1, with our DFT code for the band edges and the permittivity, and pydefect 0.10.1 for the correction", "known_error": "Twenty donors' levels were 0.15 eV from measured ones on average, but the seven deeper than 0.1 eV were 0.4 off and the worst 1.4; formation energies were 0.5 eV off for Schottky and Frenkel pairs, nearly all in halides, and a like calculation of neutral oxygen vacancies was 0.8 eV off."}, "notes": ["Charges from +1 to −1 were calculated, in a supercell of 60 atoms whose images lie 9.6 Å apart. There, at one mean-value k-point, away from Γ, VASP relaxed eight defect structures with PBEsol, and then, with r²SCAN, the best at each charge that the defect held. A relaxation stops, often at its first step in the second functional, once it is predicted to gain under 4 meV more in the first or 8 meV in the second, and that gain is counted. One that runs out of steps may have up to 50 meV left. The size correction (after Kumagai and Oba) uses a static permittivity taken as over 200. In our DFT code's perturbation theory with r²SCAN a polar vibration is imaginary, at 88i cm⁻¹, so the crystal has no static permittivity of its own, and that vibration is taken as real and very soft.", "Only the nearest neighbours are listed, so longer bonds may be left out. In such a compound of Ti, HSE06's gap may be too wide as well as too narrow, and the levels' depths err with it. The edges' error also passes into the formation energies of charged states, and of those with a shallow or localised carrier.", "The remaining notes are on the crystal's structure and ground state.", "The gap in r²SCAN is typically 20 to 30% too narrow, by our tests."], "caution": "Some of these results are doubtful; see the notes after them.", "structure": {"cell": {"a": 5.518, "c": 7.827}, "sites": [["Sr", "4b", 0, 0.5, 0.25], ["Ti", "4c", 0, 0, 0], ["O", "4a", 0, 0, 0.25], ["O", "8h", 0.2333, 0.7333, 0]], "relaxed_in": "r²SCAN", "starting_structure": "a calculated one from the Materials Project"}, "values": {"host_band_gap_eV": 3.39, "stable_charges": [1, 0], "further_charges_may_be_stable": true, "transition_levels": [{"charges": "+1/0", "above_valence_band_eV": 3.38, "below_conduction_band_eV": 0.0, "kind": "shallow donor"}], "formation_energy_with_fermi_level_at_valence_band_top_eV": {"+1": -3.25, "0": 0.14}, "formation_energy_with_fermi_level_in_mid_gap_eV": -1.56, "growth_for_these_energies": {"favours_the_defect": "most", "chemical_potentials_from_elements_at_0_K_eV": {"La": -1.89, "Sr": -0.82}, "in_equilibrium_with": ["solid Sr₉LaTi₁₀O₃₀ from the Materials Project"]}}, "ground_state": {"method": "r²SCAN", "program": "our DFT code", "energy_above_hull_meV_per_atom": 0, "magnetic_order": "none"}, "notes_on_the_results": {"notes": ["By its imaginary polar vibration the perfect crystal would distort at 0 K, and these numbers are for the undistorted form.", "Aligned by the mean electrostatic potential, HSE06's valence-band top lies 0.70 eV below r²SCAN's, and its conduction-band bottom 0.40 eV above r²SCAN's, whose gap is 2.29 eV with the supercell's settings. Unless it is said below, a deep level stays put while those edges move, so its depth changes by that edge's shift.", "The level (+1/0) is shallow: no deeper state of its electron was found by a search that began in PBEsol, and a hydrogen-like model with a calculated band mass of 0.84 free-electron masses binds it by under 0.01 eV.", "At a charge of +1, it has 12 O at 2.59 to 2.86 Å, where Sr had 12 O at 2.67 to 2.86 Å.", "Where La has a partly filled d or f shell, its levels are less sure, since r²SCAN misplaces such a shell. At a charge of −1 the extra electrons spread widely from each of the search's usual starting structures that settled in PBEsol, whose conduction band lies too low. So four distorted starting structures were relaxed again at a k-point where that band lies 0.09 eV higher. None gave a settled structure with those electrons localised in the gap. A DX centre isn't ruled out.", "O₂ is taken as no richer than at 1000 K and 1 bar, and all else is at 0 K. With the Fermi level less than 3.25 eV above the valence-band top its energy is below zero, so it would form until it had pushed the Fermi level back."]}, "run_times": {"this_property": ["Our DFT code, r²SCAN single point, 2 runs (10 atoms): 5 s (75 k-points) and 8 s (7×7×7 k-mesh) on 4 vCPUs (AMD EPYC).", "Our DFT code, HSE06 single point with band energies (10 atoms, 75 k-points, bands at 3 k-points): 20 s on 16 vCPUs (AMD EPYC).", "Our DFT code, r²SCAN single point with band energies (10 atoms, 6×6×6 k-mesh, bands at 4 k-points): 7 s on 4 vCPUs (AMD EPYC).", "Our DFT code, r²SCAN DFPT Γ-point phonons, permittivity and Born charges with their ground state (10 atoms, 5×5×5 k-mesh, further k-points of its own for the field's response): 16 s on 16 vCPUs (AMD EPYC).", "pydefect, finite-size charge corrections, 8 runs: 2 to 3 s each on 4 vCPUs (AMD EPYC), summing to 19 s.", "Its runs, timed or not, include those on the perfect crystal, and any on an element, but not those behind its hull of competing phases."]}}